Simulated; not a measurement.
{"formula": "GdVO4", "space_group": "I4_1/a", "property": "band gap and magnetic moments under pressure", "method": {"name": "r²SCAN, from cells of slightly less and more volume with the shape and atoms relaxed, at 0 K", "program": "dft", "known_error": "In our tests of r²SCAN on nine mostly stiff crystals without moments, the gap's dE/d ln V was on average 1.0 eV from the measured one and its dE/dP 7 meV per GPa, though a soft crystal's error per GPa can be many times that, and those tests say nothing of a magnet's slopes."}, "notes": ["The remaining notes are on the crystal's structure and ground state.", "In a wide-gap oxide of Ti, V, Nb, Ta, Mo or W, the gap in r²SCAN is typically 0 to 15% below the measured edge of absorption, by our tests.", "r²SCAN can choose the wrong magnetic order, or give one to a crystal that really has none."], "caution": "Some of these results are doubtful; see the notes after them.", "values": {"gap_slope_with_pressure_meV_per_GPa": 4.9, "gap_slope_with_log_volume_eV": -0.73, "least_direct_gap_slope_with_log_volume_eV": -0.73, "log_moment_slope_with_log_volume": 0.02, "hydrostatic_bulk_modulus_GPa": 151}, "measured": ["Measured on GdVO4 (I41/amd): bulk modulus 114.6 GPa (powder, ultrasonic measurements)."], "structure": {"origin_choice": 2, "cell": {"a": 5.071, "c": 11.374}, "sites": [["Gd", "4a", 0, 0.25, 0.125], ["V", "4b", 0, 0.25, 0.625], ["O", "16f", 0.1409, 0.0016, 0.2952]], "relaxed_in": "r²SCAN", "starting_structure": "a guess, made by putting other elements into another crystal's structure, and relaxing or resizing it with learned potentials"}, "ground_state": {"method": "r²SCAN", "program": "dft", "energy_above_hull_meV_per_atom": 22, "band_gap_eV": 3.26, "magnetic_order": "antiferromagnetic"}, "notes_on_the_results": {"notes": ["With 2% less and more volume (steps of 0.02 in ln V), and the shape and atoms relaxed, in the same magnetic order, the pressure changes by +3.15 and −2.88 GPa, which is a bulk modulus of 151 GPa. Each 1% of volume changes a by 0.29% and c by 0.42%.", "The r²SCAN gap changes by +15 meV when squeezed and by −14 meV when stretched, so dE/d ln V is −0.73 eV and dE/dP is 4.9 meV per GPa.", "The gap stays direct, so the least direct gap has nearly the same slope.", "The integral of the spin density's size, which is 1.18 μB per atom, changes by −0.04% when squeezed and by +0.04% when stretched, so d ln m/d ln V is 0.02.", "A slope of under 1 eV in the volume is within the method's error, so even its sign is unsure.", "The remaining notes are on the crystal's structure and ground state.", "The crystal lies 22 meV per atom above another structure of this formula, a measured one (COD 1527824) in space group I4_1/amd."]}, "run_times": {"this_property": ["r²SCAN relaxation in a fixed cell, 5 runs (12 atoms, 256 k-points, spin-polarised): from 14 s (1 step) to 33 s (4 steps) on 16 vCPUs (AMD EPYC), summing to 1.9 min.", "r²SCAN single point with band energies, 3 runs (12 atoms, 256 k-points, bands at 24 k-points, spin-polarised): 13 to 14 s each on 16 vCPUs (AMD EPYC), summing to 40 s.", "Together these used 40 vCPU-minutes."]}}